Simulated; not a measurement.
{"formula": "Bi12O16(AsO4)", "space_group": "I23", "property": "relaxed structure and formation energy", "method": {"name": "r²SCAN", "program": "dft", "known_error": "On oxides and halides in our tests, it missed measured formation enthalpies by 0.07 eV per atom and volumes by 1% on average. Its competing phases and elements may have used any of our builds. Put on one zero, their energies agreed within 0.13 meV per atom in nine of ten, but about one magnetic run in fifty ended in another state."}, "notes": ["A learned potential took the relaxation's first steps, and DFT finished it. No distortion of lower symmetry was looked for, except any that an order of spins or orbitals brings, so the crystal may be unstable against one.", "The values with spin–orbit coupling rest on a further run, with no atom moved. All the others leave it out. In our tests on four compounds of Pb, formation energies lay 0.12 eV per atom below measured enthalpies on average without the coupling, and 0.03 below with it.", "The hull is built from a list of measured and predicted phases of these elements, in the same method. Most of those were relaxed by a learned potential and then loosely by DFT, which in a few left the potential's cell as it was.", "Without spin–orbit coupling, which lowers free atoms of Tl, Pb, Bi and Po, the cohesive energy is too high.", "The states at the Fermi level are averaged over about 0.1 eV.", "A label such as O1 counts that element's sites, in the structure's order.", "The formation energy is relative to rhombohedral Bi, black As (not its usual form) and O₂ molecules.", "Our list of phases has no other structure of this formula, so none was compared.", "The relaxed crystal is itself among the listed phases, one from the Materials Project."], "caution": "Some of these results are doubtful; see the notes after them.", "structure": {"cell": {"a": 10.271}, "sites": [["Bi", "24f", 0.0235, 0.1762, 0.3244], ["As", "2a", 0, 0, 0], ["O", "8c", 0.1982, 0.1982, 0.1982], ["O", "8c", 0.4044, 0.4044, 0.4044], ["O", "24f", 0.0086, 0.3662, 0.7472]], "relaxed_in": "r²SCAN", "before_relaxation": {"source": "a calculated one from the Materials Project", "space_group": "I23", "cell": {"a": 10.233}, "sites": [["Bi", "24f", 0.0222, 0.1759, 0.3247], ["As", "2a", 0, 0, 0], ["O", "8c", 0.1988, 0.1988, 0.1988], ["O", "8c", 0.4036, 0.4036, 0.4036], ["O", "24f", 0.0076, 0.3673, 0.7506]]}}, "values": {"formation_energy_eV_per_atom": -1.3, "energy_above_hull_meV_per_atom": 20, "cohesive_energy_eV_per_atom": 3.94, "band_gap_eV": 0.0, "states_at_fermi_level_per_eV_per_atom": 0.17, "unenhanced_sommerfeld_coefficient_mJ_per_K2_per_mol_of_atoms": 0.4, "density_g_per_cm3": 8.9, "volume_Å3_per_atom": 16.42, "magnetic_order": "none", "formation_energy_with_spin_orbit_eV_per_atom": -1.156, "band_gap_with_spin_orbit_eV": 0.0, "states_at_fermi_level_with_spin_orbit_per_eV_per_atom": 0.17, "dimensions_of_bonding": 3, "is_polar": false, "nearest_neighbours_Å": {"As–O": 1.7, "Bi–O": 2.11}, "neighbours": {"Bi": "5 O (3 at 2.11 to 2.22 and 2 at 2.59 to 2.78 Å) [1 more O at 3.05 Å]", "As": "4 O at 1.70 Å [AsO₄ tetrahedron]", "O1": "3 Bi at 2.22 Å", "O2": "1 As at 1.70 Å and 3 Bi at 2.78 Å", "O3": "3 Bi (1 at 2.11, 1 at 2.18 and 1 at 2.59 Å, the nearest two 119° apart)"}, "shortest_distances_of_other_pairs_Å": {"Bi–Bi": 3.64}, "lowest_mixture_of_other_formulas": [{"formula": "Bi15O21(AsO4)", "space_group": "R3", "share_of_atoms": 0.96, "formation_energy_eV_per_atom": -1.327, "structure_is_from": "the Materials Project"}, {"formula": "BiAsO3", "space_group": "P2_1/c", "share_of_atoms": 0.034, "formation_energy_eV_per_atom": -1.344, "structure_is_by_analogy": true}, {"formula": "Bi", "share_of_atoms": 0.005}], "energy_above_that_mixture_meV_per_atom": 20}, "notes_on_the_results": {"notes": ["Through its 5 O, Bi shares an edge with 1 Bi, and corners with 8 Bi (Bi–O–Bi 105 to 119°) and 1 As. Through its 4 O, As shares corners with 12 Bi.", "No moments survive from a start with parallel spins.", "Its Fermi level lies about 0.3 eV above a gap of about 3.0 eV, with 1 electron between them for every 33 atoms. A functional without exact exchange, or a high symmetry, can spread out a carrier that the real crystal traps."]}, "run_times": {"relaxation_and_ground_state": ["The learned potential PET-MAD, first guess at the structure, which DFT may not use (33 atoms): 13 s on 4 vCPUs (Intel Xeon).", "r²SCAN single point, 4 runs (33 atoms): from 8 s (32 k-points, light settings) to 2.0 min (6×6×6 k-mesh, spin-polarised) on 4 vCPUs, summing to 3.3 min.", "r²SCAN relaxation, 2 runs (33 atoms): 2.3 min (6×6×6 k-mesh, 2 steps) and 2.5 min (5×5×5 k-mesh, 7 steps) on 4 vCPUs (Intel Xeon Platinum 8488C).", "r²SCAN single point with band energies (33 atoms, 5×5×5 k-mesh, bands at 35 k-points): 92 s on 4 vCPUs (AMD EPYC).", "r²SCAN single point with density of states (33 atoms, 32 k-points, 256-point k-mesh for the density of states): 48 s on 4 vCPUs (AMD EPYC).", "r²SCAN+SOC single point with density of states (33 atoms, 32 k-points, 256-point k-mesh for the density of states): 38 s on 16 vCPUs (AMD EPYC 9R45).", "Together these used 53 vCPU-minutes."]}}